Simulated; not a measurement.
{"formula": "V5CP2", "space_group": "Pbam", "property": "Bader charges", "method": {"name": "r²SCAN, with Bader's analysis of the density", "program": "our DFT code", "known_error": "In our tests on over 100 crystals, our DFT code's and VASP's mean charges of an element differed by 0.01 e in the median, and by about 0.3 e at most, in perchlorates, where our DFT code's match a calculation with all the electrons."}, "notes": ["Sites are numbered by element in the order of the structure's list, and are given only where an element's atoms differ by 0.05 e or more.", "A Bader charge is not an oxidation state: in a salt it's usually smaller, and in an alloy it also counts how the atoms share the space.", "Our own script averages the atoms' charges, and gives any maximum of the density on a bond between two like atoms of a non-metal or metalloid to those atoms.", "Electrons between the atoms, as in an electride, count as an atom's unless the density has a maximum there."], "structure": {"cell": {"a": 6.436, "b": 9.165, "c": 3.143}, "sites": [["V", "2a", 0, 0, 0], ["V", "4g", 0.1346, 0.3062, 0], ["V", "4h", 0.1914, 0.5641, 0.5], ["C", "2c", 0, 0.5, 0], ["P", "4h", 0.083, 0.8216, 0.5]], "relaxed_in": "r²SCAN", "starting_structure": "a calculated one from the Alexandria database"}, "values": {"mean_charges_e": {"V": 1.03, "C": -1.8, "P": -1.66}, "charges_of_unlike_sites_e": {"V1": 0.67, "V2": 1.14, "V3": 1.09}, "mean_basin_volumes_Å3": {"V": 9.6, "C": 11.0, "P": 16.8}}, "ground_state": {"method": "r²SCAN", "program": "our DFT code", "energy_above_hull_meV_per_atom": 11, "magnetic_order": "none"}, "run_times": {"this_property": ["Our DFT code, r²SCAN single point with Bader charges (16 atoms, 480 k-points): 20 s on 16 vCPUs (AMD EPYC)."]}}